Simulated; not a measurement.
{"formula": "Cu3Zn", "space_group": "P6_3/mmc", "property": "Bader charges", "method": {"name": "r²SCAN, with Bader's analysis of the density", "program": "our DFT code", "known_error": "In our tests on over 100 crystals, our DFT code's and VASP's mean charges of an element differed by 0.01 e in the median, and by about 0.3 e at most, in perchlorates, where our DFT code's match a calculation with all the electrons."}, "notes": ["A Bader charge is not an oxidation state: in a salt it's usually smaller, and in an alloy it also counts how the atoms share the space.", "Our own script averages the atoms' charges, and gives any maximum of the density on a bond between two like atoms of a non-metal or metalloid to those atoms.", "Electrons between the atoms, as in an electride, count as an atom's unless the density has a maximum there."], "structure": {"cell": {"a": 5.126, "c": 4.181}, "sites": [["Cu", "6h", 0.8347, 0.6694, 0.25], ["Zn", "2c", "1/3", "2/3", 0.25]], "relaxed_in": "r²SCAN", "starting_structure": "a calculated one from the Alexandria database"}, "values": {"mean_charges_e": {"Cu": -0.08, "Zn": 0.23}, "mean_basin_volumes_Å3": {"Cu": 12.0, "Zn": 11.7}}, "ground_state": {"method": "r²SCAN", "program": "our DFT code", "energy_above_hull_meV_per_atom": 0, "magnetic_order": "none"}, "run_times": {"this_property": ["Our DFT code, r²SCAN single point with Bader charges (8 atoms, 1,200 k-points): 22 s on 4 vCPUs (AMD EPYC)."]}}